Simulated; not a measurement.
{"formula": "HfZr5N6", "space_group": "C2/m", "property": "plasma frequency and Fermi velocity", "method": {"name": "r²SCAN", "program": "The DFT code and BoltzTraP2 26.3.1", "known_error": "In our tests on 28 metals, its plasma frequencies missed the measured ones by 13% in the median and were mostly too high, most of all in the magnets Fe and FeSn, at 1.7 and 2.6 times the measured."}, "notes": ["BoltzTraP2 interpolated the bands from 9462 irreducible k-points. The sums over the Fermi surface are at 300 K, without spin–orbit coupling. The plasma frequency is Drude's, unscreened. All electrons are taken to have one mean free path λ, which isn't calculated. Correlations that make electrons heavier are left out."], "structure": {"cell": {"a": 5.607, "b": 9.709, "c": 5.603, "beta": 109.46}, "sites": [["Hf", "2a", 0, 0, 0], ["Zr", "2d", 0, 0.5, 0.5], ["Zr", "4g", 0, 0.3328, 0], ["Zr", "4h", 0, 0.1677, 0.5], ["N", "4i", 0.2456, 0, 0.7536], ["N", "8j", 0.2458, 0.1638, 0.246]], "relaxed_in": "r²SCAN", "starting_structure": "a calculated one from the Alexandria database"}, "values": {"plasma_frequency_eV": 7.62, "rms_fermi_velocity_1e5_m_per_s": 9.18, "resistivity_times_mean_free_path_1e-16_ohm_m2": 8.11, "lowest_plasma_frequency_eV": 7.43, "highest_plasma_frequency_eV": 7.82, "resistivity_times_mean_free_path_along_best_axis_1e-16_ohm_m2": 7.71, "resistivity_times_mean_free_path_along_worst_axis_1e-16_ohm_m2": 8.56}, "ground_state": {"method": "r²SCAN", "program": "dft", "energy_above_hull_meV_per_atom": 27, "magnetic_order": "none"}, "notes_on_the_results": {"notes": ["The plasma frequency is 7.82 eV at 23° from the normal to the bc plane, 7.61 along b and 7.43 at 23° from c, with a root mean square of 7.62.", "The resistivity times λ is 7.71 × 10⁻¹⁶ Ω m² at 29° from the normal to the bc plane, 8.10 along b and 8.56 at 29° from c, with a harmonic mean of 8.11."]}, "run_times": {"this_property": ["r²SCAN single point with band energies, 16 runs (12 atoms, 288 k-points): from 10 s (bands at 159 k-points) to 36 s (bands at 1,577 k-points) on 16 vCPUs (AMD EPYC), summing to 6.4 min.", "BoltzTraP2, band interpolation and Boltzmann transport, 3 runs (12 atoms, 6 bands): from 14 s (159 irreducible k-points) to 18 s (1,233 irreducible k-points) on 4 vCPUs (Intel Xeon), summing to 49 s.", "BoltzTraP2, band interpolation and Boltzmann transport, 2 runs (12 atoms, 6 bands): 34 s (3,312 irreducible k-points) and 5.7 min (9,462 irreducible k-points) on 32 vCPUs (Intel Xeon).", "Together these used 5.1 vCPU-hours."]}}